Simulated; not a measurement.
{"material": "Ti₂Ga on α-Ga₂O₃(0001)", "family": "contacts to zinc oxide and gallium oxide", "design": {"semiconductor": "alpha-Ga2O3", "face": "(0001)", "contact": "Ti2Ga"}, "name": "Ti₂Ga on α-Ga₂O₃(0001)", "semiconductor": "alpha-Ga2O3", "semiconductor_face": "(0001)", "contact": "Ti2Ga", "contact_structure": "relaxed from COD 1522382", "contact_space_group": "P6_3/mmc", "spin": "none, so any magnetic order is left out", "terminating_element": null, "segregated_element": null, "method": "Periodic cells of alternating semiconductor and contact, each with two interfaces and its own orientation of the contact, which takes the strain. The learned potential PET-MAD chose each cell's endings and arrangement. Our DFT code then relaxed all but the semiconductor's middle in r²SCAN (PAW, 480 eV). A barrier joins r²SCAN's Fermi level to the bulk's HSE06 band edges through the electrostatic potential in that middle, with spin–orbit coupling in the valence edge. It and the interface energy are means of the cell's two interfaces. The interface energy is against the bulk semiconductor and the strained contact, whose strain energy is the learned potential's, at the chemical potentials given, which are in the middle of any range that is left free, and against the pure element for any added atoms. That with no reservoir has each cell at the potentials that favour it least, of those that the two crystals allow. A relaxation has settled once its forces are under 0.12 eV/Å and the next step promises under 0.03 eV, or once they are under 0.35 eV/Å and two steps have gained under 0.03 eV.", "check_against_measurements": {"summary": "This method failed its comparison with measurements on such contacts. Against published electron barriers of 28 contacts on ZnO and β-Ga₂O₃, it was 0.57 eV off (root mean square), and 0.28 eV too low on average. The difference between two contacts was 0.75 eV off, which is worse than the 0.25 eV of predicting none, as it makes barriers vary with the metal far more than measured ones do. Compounds and interface energies are unchecked. That comparison came before the search was made to favour stoichiometric faces, and a rerun of most of its cases was still worse than predicting none. The calculated gaps of ZnO and β-Ga₂O₃ are only 2.50 and 4.19 eV, against a measured 3.35 (as quoted in Allen's thesis, University of Canterbury, 2008) and 4.88 (as quoted by Mock et al., Physical Review B 96, 245205, 2017), so hole barriers are probably too low. So these values are this method's, and aren't known to be a real contact's.", "properties": {}}, "notes": ["every interface is clean and at 0 K; the search lets the outer 3 to 4 Å of each crystal mix, which for a reactive metal can take up most or all of the contact, as that may be only 11 Å thick", "the search is short and can miss the lowest arrangement, and the barriers have no image lowering or band bending", "the k-mesh is shifted to leave out the zone's centre, so states at a band's very edge aren't sampled; a negative barrier means that the Fermi level lies in the band, and its size is rough", "VASP supplied the band edges' small steps from the k-mesh to the true extrema, and the spin–orbit shift", "in choosing the cells, any more or less O than a stoichiometric face has was priced at whichever end of the semiconductor's range of chemical potentials favours it least"], "caution": "Some of these results are doubtful; see the notes after them.", "electron_barrier_eV": 0.07, "hole_barrier_eV": 4.55, "hse06_band_gap_eV": 4.62, "interface_energy_J_per_m2": -1.78, "interface_energy_with_no_reservoir_J_per_m2": -0.85, "values_are": "means over the cells", "cells_without_a_result": 0, "barrier_standard_error_eV": 0.27, "barrier_standard_error_is": "from the 0.27 eV by which such a contact's cells usually scatter", "chemical_potentials_against_the_elements_eV": {"Ga": -0.69, "O": -2.99, "Ti": -0.35}, "cells": [{"contact_face": "(0001)", "contact_strains_percent": [-4.1, -4.1], "area_angstrom2": 64.5, "formula": "Ga75O101Ti37", "electron_barrier_eV": 0.07, "hole_barrier_eV": 4.55, "interface_energy_J_per_m2": -1.78, "k_mesh": [4, 4, 1], "largest_force_eV_per_angstrom": 0.055, "relaxation_settled": true, "thickest_mixed_layer_angstrom": 1.7, "contact_atoms": 53, "contact_atoms_over_3.6_angstrom_from_the_semiconductors": 25, "structure_from_the_learned_potential": {"lattice_angstrom": [[0.0, 8.633, 0.0], [-7.476, -4.317, 0.0], [2.992, 4.181, 36.956]], "species": ["Ti", "Ti", "Ti", "Ti", "Ti", "Ga", "Ga", "Ga", "Ti", "Ga", "Ti", "Ti", "Ti", "Ti", "Ti", "Ti", "O", "O", "O", "O", "O", "O", "O", "O", "O", "Ti", "Ga", "Ga", "Ga", "Ga", "Ga", "O", "O", "O", "O", "O", "O", "O", "O", "O", "Ga", "Ga", "Ga", "Ga", "Ga", "Ga", "O", "O", "O", "O", "O", "O", "O", "O", "O", "Ga", "Ga", "Ga", "Ga", "Ga", "Ga", "O", "O", "O", "O", "O", "O", "O", "O", "O", "Ga", "Ga", "Ga", "Ga", "Ga", "Ga", "O", "O", "O", "O", "O", "O", "O", "O", "O", "Ga", "Ga", "Ga", "Ga", "Ga", "Ga", "O", "O", "O", "O", "O", "O", "O", "O", "O", "Ga", "Ga", "Ga", "Ga", "Ga", "Ga", "O", "O", "O", "O", "O", "O", "O", "O", "O", "Ga", "Ga", "Ga", "Ga", "Ga", "Ga", "O", "O", "O", "O", "O", "O", "O", "O", "O", "Ga", "Ga", "Ga", "Ga", "Ga", "Ga", "O", "O", "O", "O", "O", "O", "O", "O", "O", "Ga", "Ga", "Ga", "Ga", "Ga", "Ga", "O", "O", "O", "O", "O", "O", "O", "O", "O", "Ga", "Ga", "Ga", "Ga", "Ga", "Ga", "O", "O", "O", "O", "O", "O", "O", "O", "O", "Ti", "Ti", "Ti", "Ti", "Ti", "Ti", "O", "O", "Ga", "Ga", "Ti", "Ti", "Ga", "Ga", "Ti", "Ti", "Ti", "Ti", "Ga", "Ga", "Ga", "Ga", "Ti", "Ti", "Ti", "Ti", "Ti", "Ti", "Ti", "Ti", "Ga", "Ga", "Ga", "Ga", "Ti", "Ti", "Ti", "Ti"], "cartesian_positions_angstrom": [[-3.626, 0.935, -15.53], [-0.073, 7.324, -15.505], [-0.193, 2.814, -15.45], [-3.765, 4.821, -15.477], [-2.714, -1.417, -14.573], [-5.107, 2.837, -14.69], [-5.229, -1.877, -14.32], [-1.35, 4.958, -14.303], [-6.193, 0.602, -14.098], [-1.224, 0.766, -14.169], [-3.178, 2.802, -12.906], [-6.064, 4.273, -12.784], [-3.278, 5.596, -12.557], [-1.011, 7.317, -12.485], [-3.928, -0.169, -12.31], [-7.371, -1.438, -12.339], [-6.146, 0.169, -12.22], [-1.671, 2.59, -11.716], [-6.683, 2.796, -11.588], [-6.487, -2.898, -11.532], [-4.328, 4.157, -11.536], [-3.981, 1.598, -11.41], [-1.659, 5.755, -11.327], [-2.018, -0.218, -11.261], [-4.061, -1.71, -11.186], [-7.349, 1.163, -10.648], [-2.347, 1.419, -10.32], [-5.064, 5.674, -10.208], [-4.899, 2.775, -10.063], [-2.469, 7.122, -9.757], [-7.416, -1.307, -9.681], [-5.864, 1.299, -9.295], [-5.742, 4.26, -9.165], [-3.205, 2.744, -9.112], [-0.871, 1.446, -9.073], [-0.71, 7.028, -9.064], [-3.475, 5.701, -8.972], [-3.211, 0.099, -8.971], [-0.797, 4.504, -8.909], [-5.709, -1.64, -8.895], [-7.42, 4.252, -8.209], [-4.962, 0.024, -8.15], [-2.534, 4.264, -8.132], [-0.082, 5.751, -7.559], [-2.481, 1.392, -7.517], [-4.943, -2.838, -7.41], [-6.699, 2.964, -6.824], [-6.497, 0.007, -6.807], [-4.237, 1.323, -6.795], [-1.734, 2.976, -6.784], [-1.475, -0.031, -6.782], [-4.02, 4.284, -6.766], [-6.714, -3.035, -6.783], [-1.782, 5.622, -6.722], [-4.194, -1.271, -6.722], [0.001, 2.879, -5.908], [-2.467, -1.433, -5.871], [-5.001, 2.859, -5.902], [-4.98, -0.001, -5.298], [-7.473, -4.31, -5.321], [-2.495, 4.318, -5.282], [-3.236, -0.116, -4.518], [-0.762, 1.571, -4.529], [-3.471, 2.867, -4.523], [-5.738, 4.189, -4.531], [-3.26, 5.885, -4.502], [-5.962, -1.45, -4.536], [-0.746, 4.19, -4.527], [-5.749, 1.563, -4.526], [-0.963, 7.192, -4.52], [-2.492, 1.439, -3.657], [-4.984, -2.878, -3.657], [0.0, 5.755, -3.657], [0.0, 2.878, -3.064], [-2.492, -1.439, -3.064], [-4.984, 2.878, -3.064], [-6.72, 0.128, -2.24], [-1.736, 2.75, -2.24], [-6.498, -2.878, -2.24], [-1.736, 0.128, -2.24], [-4.228, -1.567, -2.24], [-1.513, 5.755, -2.24], [-4.228, 4.445, -2.24], [-6.72, 2.75, -2.24], [-4.005, 1.439, -2.24], [-4.984, 0.0, -1.417], [-7.476, -4.316, -1.417], [-2.492, 4.316, -1.417], [-2.492, 1.439, -0.823], [-4.984, 5.755, -0.823], [-7.476, 1.439, -0.823], [-0.757, 1.311, 0.0], [-5.741, -1.311, 0.0], [-0.979, 4.316, 0.0], [-3.249, 5.627, 0.0], [-0.757, 7.322, 0.0], [-3.471, 0.0, 0.0], [-5.741, 1.311, 0.0], [-3.249, 3.006, 0.0], [-5.963, 4.316, 0.0], [0.0, 2.878, 0.823], [-2.492, -1.439, 0.823], [-4.984, 2.878, 0.823], [-4.984, 0.0, 1.417], [-7.476, -4.316, 1.417], [-2.492, 4.316, 1.417], [-4.228, 1.567, 2.24], [-6.72, -0.128, 2.24], [-4.005, -1.439, 2.24], [-6.72, -2.75, 2.24], [-1.736, -0.128, 2.24], [-6.498, 2.878, 2.24], [-1.736, 5.884, 2.24], [-4.228, 4.188, 2.24], [-1.513, 2.878, 2.24], [-2.492, 1.439, 3.064], [-4.984, -2.878, 3.064], [0.0, 5.755, 3.064], [0.0, 2.878, 3.657], [-2.492, -1.439, 3.657], [-4.984, 2.878, 3.657], [-5.747, -1.566, 4.53], [-3.245, 0.12, 4.528], [-5.959, 1.453, 4.525], [-0.765, 7.066, 4.522], [-5.733, 4.443, 4.527], [-0.972, 1.44, 4.522], [-3.258, 2.745, 4.521], [-0.748, 4.439, 4.518], [-3.468, 5.765, 4.528], [-4.987, 0.005, 5.3], [-7.472, -4.319, 5.298], [-2.489, 4.313, 5.288], [-2.482, 1.427, 5.892], [-4.986, -2.865, 5.897], [-0.003, 5.759, 5.888], [-1.749, 2.991, 6.752], [-6.739, 3.02, 6.771], [-6.479, 0.026, 6.764], [-4.016, 4.326, 6.77], [-4.207, 1.297, 6.777], [-1.721, 5.611, 6.774], [-6.721, -2.998, 6.783], [-1.526, 0.002, 6.794], [-4.221, -1.314, 6.802], [-4.991, 2.868, 7.461], [0.0, 2.902, 7.506], [-2.478, 7.172, 7.543], [-2.514, 4.277, 8.132], [-0.027, 0.035, 8.156], [-4.941, 0.017, 8.159], [-0.764, 4.124, 8.942], [-5.782, 1.611, 8.979], [-5.952, -1.424, 9.008], [-5.75, 4.272, 9.037], [-3.223, 5.862, 9.019], [-0.948, 7.204, 9.038], [-3.468, 2.878, 9.039], [-0.779, 1.521, 9.1], [-3.267, -0.089, 9.155], [-0.052, 5.672, 9.695], [-4.958, -2.818, 9.811], [-2.487, 1.47, 10.018], [-5.036, 2.962, 10.22], [-7.436, -1.481, 10.349], [-2.441, 7.146, 10.39], [-6.628, 0.153, 11.134], [-1.453, 5.685, 11.186], [-4.208, -1.665, 11.244], [-1.615, 2.77, 11.268], [-4.123, 1.656, 11.314], [-6.504, -2.881, 11.357], [-1.806, -0.057, 11.486], [-4.187, 4.349, 11.504], [-6.55, 2.905, 11.544], [-4.894, 0.091, 11.983], [-2.354, 4.15, 12.277], [-0.128, 0.105, 12.335], [-7.41, 1.325, 12.654], [-5.022, -2.688, 12.828], [-4.858, 2.909, 12.94], [-4.234, -0.848, 13.676], [-1.634, 5.393, 13.713], [-7.162, -1.497, 14.179], [-2.726, 1.71, 14.281], [-2.319, 7.269, 14.102], [-5.502, 0.661, 14.512], [-6.914, 2.987, 14.602], [-3.65, 4.779, 14.67], [-0.838, 4.858, 15.5], [-0.607, 0.77, 15.591], [-4.576, -1.662, 15.65], [-4.555, 2.839, 15.937], [-5.723, 0.646, 17.137], [-2.006, 2.792, 17.07], [-5.754, 4.946, 17.185], [-2.002, 7.098, 16.766], [-7.034, 2.773, 17.275], [-3.241, 4.982, 17.414], [-6.963, -1.497, 17.211], [-3.225, 0.599, 17.037], [-0.758, 4.897, 18.514], [-4.442, 2.747, 18.584], [-0.8, 0.672, 18.489], [-4.504, -1.494, 18.54], [-6.981, 2.802, 19.938], [-3.223, 4.983, 20.135], [-6.989, -1.56, 19.825], [-3.241, 0.617, 20.036], [-5.766, 0.606, 19.837], [-1.997, 2.812, 19.979], [-5.716, 4.951, 19.926], [-1.99, 7.103, 19.515]]}, "structure_relaxed_in_r2scan": {"lattice_angstrom": [[0.0, 8.633, 0.0], [-7.476, -4.317, 0.0], [2.828, 3.729, 36.921]], "species": ["Ti", "Ti", "Ti", "Ti", "Ti", "Ga", "Ga", "Ga", "Ti", "Ga", "Ti", "Ti", "Ti", "Ti", "Ti", "Ti", "O", "O", "O", "O", "O", "O", "O", "O", "O", "Ti", "Ga", "Ga", "Ga", "Ga", "Ga", "O", "O", "O", "O", "O", "O", "O", "O", "O", "Ga", "Ga", "Ga", "Ga", "Ga", "Ga", "O", "O", "O", "O", "O", "O", "O", "O", "O", "Ga", "Ga", "Ga", "Ga", "Ga", "Ga", "O", "O", "O", "O", "O", "O", "O", "O", "O", "Ga", "Ga", "Ga", "Ga", "Ga", "Ga", "O", "O", "O", "O", "O", "O", "O", "O", "O", "Ga", "Ga", "Ga", "Ga", "Ga", "Ga", "O", "O", "O", "O", "O", "O", "O", "O", "O", "Ga", "Ga", "Ga", "Ga", "Ga", "Ga", "O", "O", "O", "O", "O", "O", "O", "O", "O", "Ga", "Ga", "Ga", "Ga", "Ga", "Ga", "O", "O", "O", "O", "O", "O", "O", "O", "O", "Ga", "Ga", "Ga", "Ga", "Ga", "Ga", "O", "O", "O", "O", "O", "O", "O", "O", "O", "Ga", "Ga", "Ga", "Ga", "Ga", "Ga", "O", "O", "O", "O", "O", "O", "O", "O", "O", "Ga", "Ga", "Ga", "Ga", "Ga", "Ga", "O", "O", "O", "O", "O", "O", "O", "O", "O", "Ti", "Ti", "Ti", "Ti", "Ti", "Ti", "O", "O", "Ga", "Ga", "Ti", "Ti", "Ga", "Ga", "Ti", "Ti", "Ti", "Ti", "Ga", "Ga", "Ga", "Ga", "Ti", "Ti", "Ti", "Ti", "Ti", "Ti", "Ti", "Ti", "Ga", "Ga", "Ga", "Ga", "Ti", "Ti", "Ti", "Ti"], "cartesian_positions_angstrom": [[-3.604, 1.008, -15.601], [-0.13, 7.26, -15.433], [-0.28, 2.957, -15.376], [-3.616, 4.832, -15.37], [-2.815, -1.264, -14.458], [-5.138, 2.923, -14.628], [-5.318, -2.038, -14.251], [-1.28, 5.084, -14.157], [-6.092, 0.573, -14.104], [-1.066, 0.778, -14.185], [-2.897, 2.622, -13.114], [-6.082, 4.354, -12.648], [-3.326, 5.57, -12.535], [-1.009, 7.346, -12.422], [-4.03, -0.167, -12.178], [-7.338, -1.418, -12.341], [-6.082, 0.164, -12.144], [-1.651, 2.694, -11.651], [-6.652, 2.803, -11.488], [-6.587, -2.898, -11.371], [-4.4, 4.247, -11.342], [-3.913, 1.648, -11.459], [-1.679, 5.834, -11.2], [-2.023, -0.199, -11.181], [-4.064, -1.718, -11.118], [-7.33, 1.153, -10.68], [-2.337, 1.464, -10.342], [-5.071, 5.661, -10.167], [-4.917, 2.798, -10.114], [-2.454, 7.112, -9.763], [-7.417, -1.32, -9.685], [-5.858, 1.328, -9.255], [-5.722, 4.291, -9.008], [-3.222, 2.734, -9.068], [-0.902, 1.464, -9.011], [-0.718, 7.052, -8.968], [-3.474, 5.72, -8.884], [-3.219, 0.092, -8.919], [-0.785, 4.495, -8.876], [-5.72, -1.626, -8.851], [-7.431, 4.274, -8.186], [-4.965, 0.026, -8.156], [-2.527, 4.261, -8.139], [-0.075, 5.77, -7.577], [-2.492, 1.4, -7.552], [-4.943, -2.864, -7.433], [-6.71, 2.971, -6.746], [-6.495, 0.026, -6.763], [-4.234, 1.316, -6.748], [-1.741, 2.976, -6.743], [-1.49, -0.002, -6.724], [-4.008, 4.288, -6.703], [-6.71, -3.025, -6.726], [-1.76, 5.621, -6.671], [-4.212, -1.293, -6.669], [0.002, 2.887, -5.914], [-2.472, -1.43, -5.879], [-4.999, 2.857, -5.9], [-4.981, -0.002, -5.308], [-7.476, -4.31, -5.318], [-2.494, 4.319, -5.294], [-3.244, -0.121, -4.478], [-0.756, 1.572, -4.487], [-3.47, 2.874, -4.479], [-5.744, 4.185, -4.486], [-3.252, 5.882, -4.46], [-5.967, -1.438, -4.49], [-0.751, 4.184, -4.488], [-5.74, 1.561, -4.484], [-0.971, 7.202, -4.474], [-2.492, 1.439, -3.657], [-4.984, -2.878, -3.657], [0.0, 5.755, -3.657], [0.0, 2.878, -3.064], [-2.492, -1.439, -3.064], [-4.984, 2.878, -3.064], [-6.72, 0.128, -2.24], [-1.736, 2.75, -2.24], [-6.498, -2.878, -2.24], [-1.736, 0.128, -2.24], [-4.228, -1.567, -2.24], [-1.513, 5.755, -2.24], [-4.228, 4.445, -2.24], [-6.72, 2.75, -2.24], [-4.005, 1.439, -2.24], [-4.984, 0.0, -1.417], [-7.476, -4.316, -1.417], [-2.492, 4.316, -1.417], [-2.492, 1.439, -0.823], [-4.984, 5.755, -0.823], [-7.476, 1.439, -0.823], [-0.757, 1.311, 0.0], [-5.741, -1.311, 0.0], [-0.979, 4.316, 0.0], [-3.249, 5.627, 0.0], [-0.757, 7.322, 0.0], [-3.471, 0.0, 0.0], [-5.741, 1.311, 0.0], [-3.249, 3.006, 0.0], [-5.963, 4.316, 0.0], [0.0, 2.878, 0.823], [-2.492, -1.439, 0.823], [-4.984, 2.878, 0.823], [-4.984, 0.0, 1.417], [-7.476, -4.316, 1.417], [-2.492, 4.316, 1.417], [-4.228, 1.567, 2.24], [-6.72, -0.128, 2.24], [-4.005, -1.439, 2.24], [-6.72, -2.75, 2.24], [-1.736, -0.128, 2.24], [-6.498, 2.878, 2.24], [-1.736, 5.884, 2.24], [-4.228, 4.188, 2.24], [-1.513, 2.878, 2.24], [-2.492, 1.439, 3.064], [-4.984, -2.878, 3.064], [0.0, 5.755, 3.064], [0.0, 2.878, 3.657], [-2.492, -1.439, 3.657], [-4.984, 2.878, 3.657], [-5.739, -1.567, 4.483], [-3.25, 0.127, 4.485], [-5.962, 1.444, 4.482], [-0.756, 7.067, 4.478], [-5.74, 4.448, 4.48], [-0.976, 1.436, 4.481], [-3.25, 2.748, 4.479], [-0.755, 4.444, 4.476], [-3.472, 5.758, 4.481], [-4.989, 0.001, 5.309], [-7.473, -4.319, 5.304], [-2.489, 4.318, 5.301], [-2.484, 1.432, 5.898], [-4.984, -2.863, 5.899], [-0.006, 5.757, 5.898], [-1.74, 3.0, 6.707], [-6.719, 3.019, 6.713], [-6.484, 0.01, 6.711], [-4.006, 4.321, 6.708], [-4.224, 1.305, 6.719], [-1.74, 5.633, 6.716], [-6.723, -2.995, 6.726], [-1.513, -0.001, 6.728], [-4.221, -1.305, 6.74], [-4.979, 2.878, 7.472], [0.0, 2.892, 7.533], [-2.489, 7.196, 7.561], [-2.504, 4.289, 8.142], [-0.017, 0.034, 8.15], [-4.946, 0.023, 8.162], [-0.75, 4.158, 8.89], [-5.796, 1.606, 8.928], [-5.947, -1.424, 8.957], [-5.727, 4.25, 8.959], [-3.241, 5.859, 8.965], [-0.94, 7.191, 8.952], [-3.469, 2.864, 8.966], [-0.76, 1.558, 9.005], [-3.238, -0.101, 9.033], [-0.051, 5.68, 9.731], [-4.973, -2.828, 9.824], [-2.456, 1.458, 10.037], [-5.023, 2.954, 10.195], [-7.428, -1.474, 10.364], [-2.42, 7.151, 10.373], [-6.623, 0.142, 11.126], [-1.421, 5.73, 11.147], [-4.163, -1.671, 11.178], [-1.625, 2.83, 11.187], [-4.118, 1.594, 11.194], [-6.445, -2.888, 11.248], [-1.76, 0.031, 11.307], [-4.206, 4.309, 11.447], [-6.534, 2.889, 11.464], [-4.851, 0.055, 11.977], [-2.421, 4.147, 12.362], [-0.124, 0.11, 12.353], [-7.319, 1.386, 12.626], [-4.943, -2.81, 12.776], [-4.808, 2.805, 12.87], [-4.277, -1.0, 13.673], [-1.42, 5.201, 13.686], [-6.992, -2.369, 14.457], [-2.574, 1.873, 14.06], [-2.371, 6.974, 14.053], [-5.503, 0.579, 14.418], [-6.755, 3.12, 14.608], [-3.954, 4.534, 14.764], [-0.859, 4.361, 15.379], [-1.159, 0.375, 15.757], [-4.589, -1.726, 15.641], [-4.451, 2.328, 16.017], [-5.826, 0.266, 17.104], [-2.129, 2.422, 17.261], [-5.891, 4.564, 16.919], [-2.14, 6.714, 16.788], [-7.151, 2.369, 17.122], [-3.371, 4.623, 17.402], [-7.097, -1.866, 17.221], [-3.36, 0.192, 17.53], [-0.866, 4.551, 18.575], [-4.644, 2.462, 18.561], [-0.846, 0.254, 18.483], [-4.713, -1.975, 18.57], [-7.131, 2.378, 19.845], [-3.36, 4.61, 20.114], [-7.161, -1.916, 19.882], [-3.368, 0.21, 20.413], [-5.822, 0.203, 19.815], [-2.177, 2.412, 20.079], [-5.879, 4.547, 19.874], [-2.17, 6.772, 19.55]]}}], "notes_on_the_results": {"notes": ["in cell 1 one or more of the contact's atoms have at least four O neighbours, as in their oxide, which the mixed layer's thickness can miss; the barrier is that of this reacted interface", "at electron barriers under 0.27 eV the Fermi level is inside r²SCAN's own conduction band, whose electrons may hold the barrier up", "in its cell the two crystals have mixed, so the interface isn't abrupt: the barrier there is that of the mixed layer found, and not of the contact's own crystal and face, and the interface energy includes the heat of that reaction, as far as this thin cell and short search let it go", "the search could add or remove atoms at the chemical potentials given, as if from a reservoir, and the interface energy includes what that gained; had the two crystals been their only source, with pure elements left over, the same cells would give −0.85 J/m², or less if those elements reacted in turn"]}, "run_times": ["structure search with the learned potential PET-MAD (213 atoms): 904 s on 16 vCPUs (AMD EPYC).", "r²SCAN relaxation in our DFT code (213 atoms): 1,458 s on 16 vCPUs (Intel Xeon).", "r²SCAN single point in our DFT code (213 atoms): 1,761 s on 16 vCPUs (Intel Xeon)."]}